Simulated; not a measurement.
{"formula": "Nb3SiN", "space_group": "Cmcm", "property": "Bader charges", "method": {"name": "r²SCAN, with Bader's analysis of the density", "program": "our DFT code", "known_error": "In our tests on over 100 crystals, our DFT code's and VASP's mean charges of an element differed by 0.01 e in the median, and by about 0.3 e at most, in perchlorates, where our DFT code's match a calculation with all the electrons."}, "notes": ["Sites are numbered by element in the order of the structure's list, and are given only where an element's atoms differ by 0.05 e or more.", "A Bader charge is not an oxidation state: in a salt it's usually smaller, and in an alloy it also counts how the atoms share the space.", "Our own script averages the atoms' charges, and gives any maximum of the density on a bond between two like atoms of a non-metal or metalloid to those atoms.", "Electrons between the atoms, as in an electride, count as an atom's unless the density has a maximum there."], "values": {"mean_charges_e": {"Nb": 1.03, "Si": -1.36, "N": -1.74}, "charges_of_unlike_sites_e": {"Nb1": 1.08, "Nb2": 1.01}, "mean_basin_volumes_Å3": {"Nb": 14.2, "Si": 17.7, "N": 10.2}}, "structure": {"cell": {"a": 3.319, "b": 10.395, "c": 8.171}, "sites": [["Nb", "4c", 0, 0.059, 0.25], ["Nb", "8f", 0, 0.3631, 0.0499], ["Si", "4c", 0, 0.7478, 0.25], ["N", "4a", 0, 0, 0]], "relaxed_in": "r²SCAN", "starting_structure": "a calculated one from the Open Quantum Materials Database"}, "ground_state": {"method": "r²SCAN", "program": "our DFT code", "energy_above_hull_meV_per_atom": 29, "magnetic_order": "none"}, "run_times": {"this_property": ["Our DFT code, r²SCAN single point with Bader charges (10 atoms, 600 k-points): 43 s on 4 vCPUs (AMD EPYC)."]}}